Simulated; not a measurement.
{"material": "amorphous Al₅₉Si₄₁ oxynitride with 27% N", "family": "amorphous high-κ oxides", "design": {"base": "Al", "second": "Si", "second_percent": 41, "third": null, "third_percent": 0, "fourth": null, "fourth_percent": 0, "nitrogen": 27}, "nominal_atomic_percent": {"Al": 23.58, "N": 16.21, "O": 43.83, "Si": 16.39}, "method": "One cell of this glass, which learned potentials quenched from the melt and DFT then relaxed. One cell's values scatter about the glass's. Springs kept the hot anions from pairing. So fast a quench leaves more disorder than a real glass has, and the composition may really crystallise or unmix. VASP then calculated the cells in r²SCAN+rVV10 at one k-point, without spin. A cell counts as relaxed if no force is over 0.15 eV/Å. A learned potential proposes how the ions follow a strain or a field, and directions in which it slides are pinned. That can leave one cell's modulus a fifth too high. The moduli are Voigt's averages, an upper bound. Neighbours are counted within 1.32 times the cation's usual distance to its three nearest anions, and their means are over the cations. The mean bond length averages each kind of bond's median. The formation energy is from the elements' crystals and molecules, whose runs had their own cutoff and k-meshes, with no correction. The electrons' responses are plain r²SCAN's. The spectrum is of independent electrons on a finer mesh, with the empty bands raised by HSE06's shift. Tauc's line is fitted where α is 30,000 to 200,000 per cm, and no gap is given where it ends well below the cells' lowest transitions. The index is at 633 nm, from ε∞ in a finite field, with that spectrum's dispersion.", "check_against_measurements": {"summary": "Against measurements on dense films and bulk glasses of oxides and oxynitrides, this method's mean error, and its root-mean-square error in a change, were: density 1% low and 5% (45 cases); Young's modulus 18% low and 21% (29 cases); index 1% high and 3% (34 cases); dielectric constant κ 3% low and 37% (76 cases); Tauc gap 13% low and 23% (31 cases, and 1 with no value). Over amorphous materials of all sorts, they were 1% high and 2% for 50 bond lengths, and 1% high and 13% for 53 coordination numbers. No formation energy or thermal conductivity was compared.", "properties": {"density": {"bar": "met", "least_change_taken_as_resolved": "12%"}, "Young's modulus": {"bar": "missed, with an error in a change of 21% (23% among films), against a bar of 11% and 64% for predicting no change", "least_change_taken_as_resolved": "26%"}, "refractive index": {"bar": "missed, with an error in a change of 4.1% among films, against a bar of 3.5% and 19% for predicting no change", "least_change_taken_as_resolved": "7%"}, "dielectric constant κ": {"bar": "missed, with an error in a change of 37% (45% among films), against a bar of 15% and 90% for predicting no change", "least_change_taken_as_resolved": "57%"}, "Tauc gap": {"bar": "missed, with an error in a change of 23%, against a bar of 9% and 39% for predicting no change", "least_change_taken_as_resolved": "26%"}, "mean bond length": {"bar": "missed, with an error in a change of 2.7% among films, against a bar of 2% and 22% for predicting no change", "least_change_taken_as_resolved": "4%"}, "mean coordination number": {"bar": "missed, with an error in a change of 13% (15% among films), against a bar of 10% and 69% for predicting no change", "least_change_taken_as_resolved": "17%"}}}, "atoms_in_the_cell": {"Al": 24, "N": 16, "O": 44, "Si": 16}, "density_g_per_cm3": 3.01, "youngs_modulus_gpa": 168.71, "mean_coordination": 4.325, "mean_bond_length_angstrom": 1.773, "formation_energy_ev_per_atom": -2.545, "static_dielectric_constant": 7.787, "refractive_index": 1.751, "tauc_gap_ev": 5.144, "bulk_modulus_gpa": 123.003, "shear_modulus_gpa": 66.348, "electronic_dielectric_constant": 3.01, "hse06_gap_between_levels_at_gamma_ev": 4.398, "failures": [], "structure_from_the_learned_potential": {"cubic_cell_side_angstrom": 10.394, "positions_angstrom": {"Al": [[6.836, 8.841, 1.73], [9.091, 3.876, 2.218], [8.076, 5.792, 4.24], [2.13, 9.605, 2.327], [1.584, 6.777, 3.44], [5.323, 7.502, 4.032], [6.865, 7.314, 9.445], [2.018, 1.585, 8.675], [7.977, 9.741, 7.501], [9.506, 7.045, 9.035], [4.227, 4.622, 2.729], [6.362, 5.798, 1.419], [0.372, 4.01, 9.956], [0.497, 10.347, 4.824], [9.28, 9.903, 2.062], [4.853, 0.267, 3.307], [5.231, 4.518, 5.8], [2.479, 5.666, 8.859], [5.055, 9.743, 8.459], [1.612, 4.919, 1.676], [4.316, 3.32, 0.302], [7.976, 4.02, 9.352], [7.041, 1.687, 1.379], [6.138, 2.1, 7.833]], "N": [[6.758, 5.448, 9.629], [10.117, 1.629, 4.741], [4.523, 1.046, 4.924], [8.242, 2.458, 10.347], [0.376, 6.418, 2.202], [2.252, 10.008, 5.343], [9.506, 4.993, 8.993], [8.037, 5.489, 2.297], [7.446, 2.242, 5.151], [8.462, 8.264, 2.578], [9.589, 3.87, 6.365], [4.25, 7.681, 5.584], [3.528, 0.311, 2.066], [1.519, 4.502, 7.746], [5.934, 9.121, 3.343], [2.575, 2.065, 6.962]], "O": [[9.044, 0.505, 8.325], [5.368, 1.769, 0.651], [1.508, 7.277, 5.251], [4.592, 9.859, 10.091], [5.474, 2.867, 6.391], [0.412, 8.124, 9.154], [0.195, 3.776, 1.317], [10.162, 6.593, 7.206], [2.637, 5.452, 3.131], [7.508, 9.383, 5.835], [9.488, 6.641, 4.793], [5.106, 3.775, 4.136], [8.799, 7.094, 0.262], [3.075, 7.031, 7.97], [1.708, 8.908, 0.831], [10.022, 0.051, 0.325], [0.4, 2.296, 9.34], [6.463, 0.369, 8.051], [5.191, 6.204, 2.862], [6.069, 1.586, 3.064], [3.98, 5.045, 9.571], [1.61, 10.354, 8.932], [3.925, 10.262, 7.341], [1.538, 3.692, 5.048], [8.088, 8.118, 8.426], [0.492, 9.95, 3.024], [3.095, 3.771, 1.536], [3.211, 1.865, 10.008], [7.55, 3.221, 7.757], [7.01, 7.229, 4.578], [5.374, 5.68, 7.331], [5.359, 3.236, 8.961], [8.394, 10.358, 3.723], [5.496, 8.011, 8.229], [8.446, 2.219, 2.554], [10.117, 9.066, 5.856], [5.485, 4.266, 1.352], [7.147, 4.833, 5.545], [3.548, 4.698, 6.098], [7.564, 10.36, 1.209], [1.558, 5.301, 10.289], [2.725, 8.233, 3.41], [6.221, 7.563, 0.694], [9.539, 4.14, 3.894]], "Si": [[5.708, 2.239, 4.642], [10.293, 4.905, 7.484], [3.345, 0.737, 6.111], [2.376, 3.685, 6.463], [2.777, 8.435, 5.098], [10.325, 7.487, 5.819], [0.009, 3.274, 4.969], [4.079, 0.72, 0.545], [9.175, 6.827, 1.848], [8.55, 1.544, 4.092], [9.397, 1.324, 9.671], [7.938, 3.515, 6.185], [5.404, 4.879, 8.831], [0.898, 9.392, 9.957], [4.466, 7.159, 7.204], [7.509, 8.89, 4.261]]}}, "structure_relaxed_by_dft": {"cubic_cell_side_angstrom": 10.376, "positions_angstrom": {"Al": [[6.814, 8.83, 1.722], [9.081, 3.877, 2.223], [8.073, 5.758, 4.233], [2.132, 9.587, 2.325], [1.58, 6.764, 3.439], [5.305, 7.482, 4.012], [6.872, 7.308, 9.439], [2.011, 1.59, 8.652], [7.964, 9.717, 7.475], [9.497, 7.033, 9.018], [4.22, 4.603, 2.716], [6.344, 5.784, 1.407], [0.372, 3.995, 9.949], [0.489, 10.329, 4.817], [9.267, 9.883, 2.054], [4.847, 0.268, 3.307], [5.23, 4.517, 5.789], [2.463, 5.682, 8.85], [5.049, 9.724, 8.455], [1.614, 4.914, 1.677], [4.306, 3.304, 0.297], [7.956, 4.008, 9.347], [7.027, 1.682, 1.377], [6.119, 2.089, 7.826]], "N": [[6.748, 5.443, 9.613], [10.109, 1.633, 4.721], [4.514, 1.046, 4.918], [8.221, 2.436, 10.322], [0.375, 6.409, 2.196], [2.244, 9.996, 5.344], [9.486, 4.986, 8.989], [8.025, 5.476, 2.284], [7.437, 2.23, 5.143], [8.441, 8.25, 2.581], [9.572, 3.849, 6.37], [4.25, 7.674, 5.577], [3.514, 0.33, 2.081], [1.518, 4.512, 7.733], [5.922, 9.105, 3.338], [2.572, 2.077, 6.946]], "O": [[9.036, 0.5, 8.289], [5.358, 1.761, 0.654], [1.502, 7.268, 5.25], [4.589, 9.835, 10.089], [5.472, 2.864, 6.379], [0.444, 8.082, 9.139], [0.199, 3.764, 1.327], [10.125, 6.584, 7.199], [2.637, 5.445, 3.125], [7.495, 9.35, 5.817], [9.472, 6.635, 4.781], [5.104, 3.77, 4.124], [8.779, 7.096, 0.255], [3.07, 7.041, 7.959], [1.739, 8.915, 0.811], [10.005, 0.036, 0.311], [0.396, 2.29, 9.321], [6.458, 0.365, 8.037], [5.174, 6.187, 2.841], [6.07, 1.58, 3.062], [3.961, 5.038, 9.549], [1.596, 10.339, 8.88], [3.922, 10.259, 7.342], [1.529, 3.713, 5.036], [8.085, 8.111, 8.408], [0.494, 9.919, 3.017], [3.085, 3.753, 1.533], [3.2, 1.857, 9.987], [7.531, 3.217, 7.755], [6.996, 7.197, 4.55], [5.367, 5.671, 7.32], [5.341, 3.227, 8.953], [8.384, 10.339, 3.713], [5.494, 7.996, 8.227], [8.437, 2.221, 2.541], [10.093, 9.058, 5.859], [5.479, 4.247, 1.342], [7.137, 4.825, 5.541], [3.548, 4.709, 6.081], [7.555, 10.342, 1.203], [1.552, 5.29, 10.277], [2.727, 8.217, 3.412], [6.211, 7.545, 0.697], [9.486, 4.139, 3.911]], "Si": [[5.702, 2.234, 4.638], [10.272, 4.898, 7.48], [3.338, 0.744, 6.105], [2.372, 3.699, 6.451], [2.776, 8.426, 5.103], [10.3, 7.477, 5.816], [0.006, 3.273, 4.968], [4.065, 0.717, 0.555], [9.155, 6.818, 1.845], [8.539, 1.541, 4.076], [9.376, 1.314, 9.644], [7.921, 3.502, 6.182], [5.39, 4.875, 8.821], [0.909, 9.374, 9.921], [4.464, 7.156, 7.195], [7.502, 8.858, 4.239]]}}, "run_times": ["melt and quench on the learned potential PET-MAD-S 1.6 (with VASP's single points, to correct its pressure), 6 runs (98 to 100 atoms): 6,114 to 7,013 s each on 4 vCPUs (AMD EPYC).", "r²SCAN+rVV10 relaxation in VASP, 6 runs (98 to 100 atoms): 169 to 444 s each on 16 vCPUs (AMD EPYC, Intel Xeon).", "r²SCAN response to a field in VASP, 4 runs (100 atoms): 515 to 1,081 s each on 16 vCPUs (AMD EPYC, Intel Xeon).", "r²SCAN+rVV10 force constants in VASP, 4 runs (100 atoms): 372 to 564 s each on 16 vCPUs (AMD EPYC).", "r²SCAN+rVV10 elastic constants in VASP, 6 runs (98 to 100 atoms): 516 to 932 s each on 16 vCPUs (AMD EPYC, Intel Xeon).", "HSE06 levels in VASP, 4 runs (100 atoms): 73 to 157 s each on 16 vCPUs (AMD EPYC, Intel Xeon).", "r²SCAN optical spectrum in VASP, 4 runs (100 atoms): 465 to 658 s each on 16 vCPUs (AMD EPYC)."]}